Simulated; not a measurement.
{"material": "A free film of tetragonal (P4₂/nmc) Hf0.5Zr0.5O2 with (110) faces, 2 layers of cations thick, at its crystal's own lattice, bare", "series": ["A free film of tetragonal (P4₂/nmc) Hf0.5Zr0.5O2 with (110) faces, at its crystal's own lattice, bare. What changes is the thickness.", "A free film of Hf0.5Zr0.5O2 with faces that come from the fluorite cube's {100}, 2 layers of cations thick, at its crystal's own lattice, bare. What changes is the phase and its face.", "A free film of tetragonal (P4₂/nmc) Hf0.5Zr0.5O2 with (110) faces, 2 layers of cations thick, bare. What changes is the strain.", "A free film of tetragonal (P4₂/nmc) Hf0.5Zr0.5O2 with (110) faces, 2 layers of cations thick, at its crystal's own lattice, with both faces ended alike. What changes is the ending."], "method": "Plane-wave PAW DFT in VASP 6.6.1, with static nuclei and a 600 eV cutoff, on a neutral periodic film of Hf2Zr2O8 with 14 Å of vacuum and a dipole correction. It was cut from the crystal's r²SCAN+rVV10 structure (indexed on a cell of 3.580, 3.580 and 5.181 Å at 90.0°, 90.0° and 90.0°), with a face of 5.062 × 5.181 Å at 90.0°. Hf and Zr fill alternate planes, which cross the film. Energies are on a 2×2 k-mesh that is shifted off Γ. Levels are on a 2×2 one with Γ, which can miss a band's edge, and so are HSE06's energies, as differences from r²SCAN+rVV10's. One-shot HSE06 is HSE06's energy and levels on r²SCAN+rVV10's orbitals, without self-consistency. There is no vibrational energy, substrate or electrode. The learned potential PET-MAD, with an electrostatic term of ours, relaxed 149 arrangements of a face on 1 cut between the layers of cations, with the inside held, and then 42 whole films. It also relaxed 1 start made from the forms that like films take at another thickness or strain, in a smaller cell or in a like compound, or from its own with Hf and Zr exchanged. With steps from PET-MAD, r²SCAN+rVV10 relaxed 4 structures, and this is the lowest that keeps the phase. The others ended -1.69, -3.35 and -5.54 eV from it. No larger cell was searched, and no other phase unless this film or a like one fell into it. It was held to the symmetry that it was cut with. The other functionals' values are single points on that structure and on its crystal's. By our own marks, a film keeps its phase if at most a twentieth of its middle layers' bonds break, as few are new, and as vectors they lie within 0.3 Å of the crystal's on average, and keep 40% of the differences between their lengths. A bond that moves by over 1.2 Å counts as broken.", "known_errors": ["r²SCAN+rVV10's bare surface energies, as means over Wulff shapes, against 17 measured on oxides, nearly all by calorimetry on powders: 28% off on average (our mark is 25%), and 7 are too large in size; the changes between them are 79% off (mark 50%), and 37 of 49 go the right way. This missed our marks. The measurements disagree too: monoclinic ZrO2 has 3.45 J/m² by its heat of solution (Radha et al., 2009), and 1.93 by that of adsorbing water (Drazin and Castro, 2015).", "r²SCAN+rVV10's shifts of the outer atoms, against 18 from diffraction on TiO2, Al2O3, MgO and ZnO: 64% off on average (our mark is 40%), and 12 are too large in size; 16 of 18 have the right sign. This missed our marks.", "The crystals' ionisation energies in HSE06, one-shot or self-consistent, against 9 from photoemission on oxides and GaN: 7% off on average (our mark is 10%), and 3 are too large in size; the changes between them are 71% off (mark 50%), and 24 of 27 go the right way. This missed our marks.", "A search with twice the effort, from another seed, found a lower form, by over 0.02 J/m², in 0 of 40 bare films that keep their phase. The largest gain was 0.00 J/m², or 0% of their mean surface energy.", "The records give the forms so found, but a film with no such start may have missed as much.", "In PBEsol, Quantum ESPRESSO's energies for each area differ from VASP's by 1.1% on average, in 82 of our bare films.", "On average over the 306 of our bare Hf0.5Zr0.5O2 films that had both, one-shot HSE06 differs from self-consistent HSE06 by 0.2% in the energy for each area, +0.05 eV (+0.6%) in the ionisation energy and +0.13 eV (+2.4%) in the gap."], "doubts": ["Some of these results are doubtful; see the notes after them."], "thickness_at_the_crystal's_density_nm": 0.51, "r²SCAN+rVV10_phase": "Of the 16 bonds that its middle has as cut, it has broken 0, and it has made 0 new. As vectors they lie 0.10 Å from the crystal's, and have 129% of the differences between their lengths. The coordination there is 4.8. So it keeps its phase, but only while its symmetry is held. Without its symmetry, the lowest film that was found lies 5.54 eV a cell (1386 meV per cation) lower in r²SCAN+rVV10, at the same lattice. Of the 16 bonds that that one's middle has as cut, it has broken 4, and it has made 0 new. As vectors they lie 0.76 Å from the crystal's, and have 1% of the differences between their lengths. The coordination there is 4.7. So it has left its phase, as it was cut.", "energies": {"about": "The film's energy over that of its crystal, for the area of its two faces, so it's their mean.", "surface_energy_J_per_m2": {"r²SCAN+rVV10": 3.256, "r²SCAN": 3.015, "PBEsol": 2.894, "LDA": 3.204, "one-shot HSE06": 2.932, "HSE06": 2.924, "spread_as_percent_of_the_main_value": 11}, "the_compound's_usual_phase": "monoclinic (P2₁/c)", "the_film's_energy_over_that_phase's_crystal_meV_per_cation": {"r²SCAN+rVV10": 2760.1, "r²SCAN": 2582.0, "PBEsol": 2475.1, "LDA": 2707.4, "one-shot HSE06": 2525.4, "HSE06": 2518.2}, "its_own_crystal's_part_of_that_meV_per_cation": {"r²SCAN+rVV10": 94.9, "r²SCAN": 114.1, "PBEsol": 106.6, "LDA": 84.7, "one-shot HSE06": 125.9, "HSE06": 124.8}}, "r²SCAN+rVV10_stress": {"about": "The film's stress beyond its crystal's, as the mean of its two faces. It's positive where a face would shrink, and x is along the cell's first axis.", "surface_stress_N_per_m": {"xx": 4.67, "yy": 3.85, "xy": 0.01}}, "levels_eV": {"the_top's_vacuum_over_the_bottom's": {"r²SCAN+rVV10": 0.0, "r²SCAN": 0.0, "PBEsol": 0.0, "LDA": 0.0, "HSE06": 0.0}, "about_the_edges": "Against the vacuum beside each face. The film's own edges are its last filled and first empty levels, wherever in the film they lie. The crystal's edges are those of the bulk, placed by the mean potential at the middle layers' cations, so they leave out surface states and confinement.", "the_film's_own_edges": {"r²SCAN+rVV10": {"top": {"ionisation_energy": 7.09, "electron_affinity": 5.58}, "bottom": {"ionisation_energy": 7.09, "electron_affinity": 5.58}, "gap": 1.51}, "one-shot HSE06": {"top": {"ionisation_energy": 7.84, "electron_affinity": 5.18}, "bottom": {"ionisation_energy": 7.84, "electron_affinity": 5.18}, "gap": 2.65}, "HSE06": {"top": {"ionisation_energy": 7.8, "electron_affinity": 5.28}, "bottom": {"ionisation_energy": 7.8, "electron_affinity": 5.28}, "gap": 2.52}}, "the_crystal's_edges": {"r²SCAN+rVV10": {"top": {"ionisation_energy": 8.74, "electron_affinity": 3.93}, "bottom": {"ionisation_energy": 8.74, "electron_affinity": 3.93}, "gap": 4.81}, "one-shot HSE06": {"top": {"ionisation_energy": 9.45, "electron_affinity": 3.42}, "bottom": {"ionisation_energy": 9.45, "electron_affinity": 3.42}, "gap": 6.03}, "HSE06": {"top": {"ionisation_energy": 9.5, "electron_affinity": 3.57}, "bottom": {"ionisation_energy": 9.5, "electron_affinity": 3.57}, "gap": 5.94}}}, "r²SCAN+rVV10_structure": {"about": "Coordinations are Hoppe's effective ones, with their weighted bond lengths. An anion's charge is Bader's, with its hydrogens'. A face's anions are those down to 1.2 Å under its outer layer of cations.", "space_group_within_0.05_A": "P222_1", "its_cut_leaves_two_like_faces": true, "the_crystal": {"coordination": 6.7, "bond_A": 2.15, "bader_charge_e": 2.68, "anions": ["8 O on 4 cations at 2.22 Å, -1.34 e"]}, "layers_of_cations_from_the_top": {"coordination": [4.8, 4.8], "bond_A": [2.096, 2.096], "bader_charge_e": [2.57, 2.57]}, "spacings_between_them_A": [2.582], "their_changes_from_the_crystal's_percent": [2.0], "each_face's_anions_and_any_foreign_ones_inside": {"top": ["2 O on 2 cations at 2.09 Å, -1.26 e"], "bottom": ["2 O on 2 cations at 2.09 Å, -1.26 e"]}, "cell_A": [[5.062, 0.0, 0.0], [0.0, 5.181, 0.0], [0.0, 0.0, 18.6]], "fractional_positions": {"O": "0.7595 0.2886 0.6243; 0.2405 0.7114 0.6243; 0.2500 0.2998 0.5000; 0.2500 0.8311 0.5000; 0.7500 0.1689 0.5000; 0.7500 0.7002 0.5000; 0.2595 0.7114 0.3757; 0.7405 0.2886 0.3757", "Zr": "0.0000 0.0000 0.5709; 0.5000 0.0000 0.4291", "Hf": "0.5000 0.5000 0.5679; 0.0000 0.5000 0.4321"}}, "notes_on_the_results": {"doubts": ["The lowest form with which it passes our marks differs from those of the like films of HfO2 and ZrO2."]}, "run_times": ["a crystal's r²SCAN+rVV10 relaxation in VASP, with steps from PET-MAD, 5 runs (12 to 24 atoms): 246 to 776 s each on 16 vCPUs (AMD EPYC, Intel Xeon).", "a search of the faces with the learned potential PET-MAD, 2 runs (12 atoms): 86 to 152 s each on 16 vCPUs (AMD EPYC, Intel Xeon).", "a film's r²SCAN+rVV10 relaxation in VASP, with steps from PET-MAD, 4 runs (12 atoms): 205 to 1,462 s each on 8 vCPUs (AMD EPYC, Intel Xeon).", "relaxations with the learned potential PET-MAD (12 atoms): 39 s on 8 vCPUs (AMD EPYC).", "a film's single points in VASP, in r²SCAN+rVV10, r²SCAN, PBEsol and the LDA, with Bader's charges by critic2 (12 atoms): 250 s on 8 vCPUs (AMD EPYC).", "a film's one-shot HSE06 single point in VASP, after one in r²SCAN+rVV10 (12 atoms): 98 s on 16 vCPUs (AMD EPYC).", "a film's HSE06 single point in VASP, after one in r²SCAN+rVV10 (12 atoms): 221 s on 16 vCPUs (Intel Xeon).", "a crystal's single points in VASP, in r²SCAN+rVV10, r²SCAN, PBEsol and the LDA, with Bader's charges by critic2 (12 atoms): 136 s on 8 vCPUs (Intel Xeon).", "a crystal's one-shot HSE06 single point in VASP, after one in r²SCAN+rVV10, 3 runs (12 atoms): 97 to 210 s each on 8 vCPUs (AMD EPYC).", "a crystal's HSE06 single point in VASP, after one in r²SCAN+rVV10 (12 atoms): 750 s on 16 vCPUs (AMD EPYC).", "a crystal's single points in VASP, in r²SCAN+rVV10, r²SCAN, PBEsol and the LDA, with Bader's charges by critic2, 2 runs (12 atoms): 192 to 322 s each on 16 vCPUs (AMD EPYC).", "a crystal's HSE06 single point in VASP, after one in r²SCAN+rVV10, 2 runs (12 atoms): 929 to 1,123 s each on 32 vCPUs (AMD EPYC)."]}